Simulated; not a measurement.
{"formula": "BaMn2O4", "space_group": "P2_1/m", "property": "lattice thermal conductivity", "of": {"temperature_K": 300}, "method": {"name": "the phonons' Boltzmann equation with three-phonon, four-phonon and isotope scattering but none by spins, and wave-like tunnelling between branches, on forces from r²SCAN+U", "program": "The DFT code, phono3py 4.13 and FourPhonon 1.3, with our own scripts for the force constants", "known_error": "In our test of r²SCAN near 300 K on 44 crystals that are bonded in three dimensions, it lay typically 13% above single crystals' measured values and 50% above polycrystals', and one in ten was off by a factor of 2. None of those was a metal or a magnet, or held hydrogen."}, "notes": ["The crystal is taken as perfectly ordered, and any mixing of its elements on one kind of site, as in a solid solution, would usually lower the conductivity, and greatly if their masses differ widely.", "The conductivity is a mean over directions, for the perfect lattice as it is at 0 K, whether or not that survives to this temperature.", "The force constants were fitted to the forces in 50 randomly displaced supercells, with Born charges found by perturbation theory with PBEsol+U, on the crystal as relaxed in that, with a U of 3.9 eV on Mn.", "The strongest bonds set the cubic forces' share, which says little of a loosely held atom.", "The carriers' medians are weighted by the heat that each mode carries, and that of the free path needn't be the product of the other two. These medians follow whichever modes still carry the heat, so more scattering can raise them.", "The carriers' speed along a direction is only its part that way, and the figures that name no direction are of the mean.", "Branches are counted from the lowest at each wavevector.", "The phonons' mesh has 567 wavevectors, and a listed mode's share of the heat is that of all its equivalent wavevectors together. The modes nearest Γ also stand for the longer waves that the mesh misses, so their shares, and those of the lowest frequencies, depend on the mesh.", "Tunnelling between branches is in the conductivity, and is left out of the shares of the heat and of the medians.", "An element's sites are numbered in the order in which the structure lists them.", "The heat capacity and the diffusivity too are the vibrations' alone.", "Wavevectors q are in the reciprocal axes of the conventional cell.", "The remaining notes are on the crystal's structure and ground state.", "In our tests on oxides, the gap in r²SCAN with a U missed measured ones by 0.5 eV on average, and was about as often too wide as too narrow.", "r²SCAN+U can choose the wrong magnetic order, or give one to a crystal that really has none."], "structure": {"cell": {"a": 5.696, "b": 4.641, "c": 7.52, "beta": 100.88}, "sites": [["Ba", "2e", 0.2264, 0.25, 0.4091], ["Mn", "2e", 0.3484, 0.25, 0.8843], ["Mn", "2e", 0.8456, 0.25, 0.8951], ["O", "2e", 0.0442, 0.25, 0.7098], ["O", "2e", 0.1433, 0.25, 0.0625], ["O", "2e", 0.5601, 0.25, 0.7085], ["O", "2e", 0.6379, 0.25, 0.0652]], "relaxed_in": "r²SCAN+U (U = 1.7 eV on Mn)", "starting_structure": "a calculated one from the Open Quantum Materials Database"}, "values": {"conductivity_W_per_m_K": 5.9, "conductivity_by_axis_W_per_m_K": {"a": 10, "b": 3.7, "c": 3.5}, "principal_conductivities_W_per_m_K": [3.3, 3.7, 10], "isotopically_pure_conductivity_W_per_m_K": 5.9, "conductivity_in_100_nm_grains_W_per_m_K": 4.8, "conductivity_by_axis_within_one_100_nm_grain_W_per_m_K": {"a": 9.2, "b": 3.0, "c": 2.3}, "frequency_below_which_heat_is_carried_in_100_nm_grains_cm-1": {"50%": 160, "90%": 398}, "percent_of_heat_by_the_lowest_three_branches_in_100_nm_grains": 32, "lattice_thermal_diffusivity_mm2_per_s": 2.5, "isochoric_heat_capacity_MJ_per_m3_K": 2.37, "heat_carriers": {"median_free_path_nm": 9.8, "median_speed_km_per_s": 3.1, "median_lifetime_ps": 3.5, "percent_of_heat_capacity_that_carries_half_the_heat": 4.1}, "heat_carriers_along_the_best_direction": {"median_speed_km_per_s": 3.2, "median_lifetime_ps": 2.0, "percent_of_heat_capacity_that_carries_half_the_heat": 3.3}, "heat_carriers_along_the_worst_direction": {"median_speed_km_per_s": 2.3, "median_lifetime_ps": 12, "percent_of_heat_capacity_that_carries_half_the_heat": 0.15}, "frequency_below_which_heat_is_carried_cm-1": {"50%": 99, "90%": 361}, "percent_of_heat_by_frequency_cm-1": {"0 to 50": 26, "50 to 100": 24, "100 to 150": 6, "150 to 200": 7, "200 to 250": 8, "250 to 300": 7, "300 to 350": 10, "350 to 400": 4, "400 to 450": 3, "450 to 500": 2, "over 500": 3}, "percent_of_heat_by_branch": {"1": 13, "2": 15, "3": 14, "4": 6, "5": 3, "6": 1, "7 to 42": 48}, "modes_that_carry_the_most_heat": [{"branch": 3, "at": "q = (0, 0, 1/7)", "equivalent_wavevectors": 2, "frequency_cm-1": 41, "speed_km_per_s": 6.2, "lifetime_ps": 38, "percent_of_heat": 3.3}, {"branch": 2, "at": "q = (1/9, 0, −1/7)", "equivalent_wavevectors": 2, "frequency_cm-1": 32, "speed_km_per_s": 4.0, "lifetime_ps": 43, "percent_of_heat": 1.6}, {"branch": 2, "at": "q = (0, 1/9, 0)", "equivalent_wavevectors": 2, "frequency_cm-1": 24, "speed_km_per_s": 2.9, "lifetime_ps": 57, "percent_of_heat": 1.4}, {"branch": 3, "at": "q = (1/9, 0, 0)", "equivalent_wavevectors": 2, "frequency_cm-1": 43, "speed_km_per_s": 5.1, "lifetime_ps": 23, "percent_of_heat": 1.4}, {"branch": 2, "at": "q = (1/9, 0, 0)", "equivalent_wavevectors": 2, "frequency_cm-1": 20, "speed_km_per_s": 3.0, "lifetime_ps": 67, "percent_of_heat": 1.4}, {"branch": 3, "at": "q = (0, 1/9, 1/7)", "equivalent_wavevectors": 4, "frequency_cm-1": 50, "speed_km_per_s": 5.1, "lifetime_ps": 11, "percent_of_heat": 1.4}, {"branch": 1, "at": "q = (0, 1/9, 0)", "equivalent_wavevectors": 2, "frequency_cm-1": 18, "speed_km_per_s": 2.5, "lifetime_ps": 56, "percent_of_heat": 1.1}, {"branch": 2, "at": "q = (0, 0, 1/7)", "equivalent_wavevectors": 2, "frequency_cm-1": 14, "speed_km_per_s": 2.1, "lifetime_ps": 110, "percent_of_heat": 1.1}], "heat_capacity_weighted_anharmonic_linewidth_percent_of_frequency": 2.7, "cubic_forces_at_classical_thermal_displacements_percent_of_harmonic": 16, "four_phonon_percent_of_heat_carrying_phonons_scattering": 10, "tunnelling_percent_of_conductivity": 8}, "ground_state": {"method": "r²SCAN+U", "program": "dft", "energy_above_hull_meV_per_atom": 11, "magnetic_order": "antiferromagnetic"}, "notes_on_the_results": {"notes": ["The direction of the lowest principal value lies 1° from the normal to a and b.", "The forces are those of the antiferromagnetic state that was calculated, at 0 K. Its spins or orbitals then have less symmetry than the crystal, so the fit averages the force constants over their domains, and misses the harmonic forces by 2.4%. Heat that the spins carry is left out, and so is their scattering of phonons. That scattering would lower the lattice's part, above all where the spins are disordered. In our test at 300 K, MnF₂, MnO and MnTe, and NiO and Fe₂O₃ with a U, came out at 0.7 to 1.4 times their measured conductivities, but Cr₂O₃ at 3.4 times.", "The conductivity would be 12% higher without four-phonon scattering, and 1% lower in the relaxation-time approximation.", "Our own correction for the longest sound waves, which phono3py's mesh samples poorly, gives 8% of the conductivity.", "The grains' walls are taken to scatter every phonon. The conductivity in grains includes 0.47 W/(m K) of tunnelling, which was calculated again with the walls' scattering added to the modes' widths. The values by axis within one grain include tunnelling.", "Tunnelling isn't calculated again for the mean values without four-phonon scattering and with one isotope of each element, but is held at 0.47 W/(m K).", "By the fitted force constants, the lowest optical mode at Γ is 71 cm⁻¹, moving the atoms mostly along a, with 55% of its kinetic energy on Ba, 30% on Mn (16% on Mn2 and 14% on Mn1) and 15% on O; and the lowest mode of the waves that double the cell, at q = (0, 0, 1/2), is 40 cm⁻¹, moving the atoms mostly along b, with 47% of its kinetic energy on Mn (30% on Mn1 and 18% on Mn2), 32% on O (11% on O2) and 21% on Ba. A mode can be low because its atoms are heavy, so these shares needn't show which atom is held most loosely.", "A separate calculation of its harmonic spectrum, by frozen waves, found no imaginary mode at its own wavevectors.", "The remaining notes are on the crystal's structure and ground state.", "Only estimates put some other structures of this formula higher, so one may still be lower. They rest partly on a stored DFT result in the DFT code's r²SCAN+U+rVV10, shifted by a fit to the scale of the DFT code's r²SCAN+U, and partly on structures that a learned potential relaxed, and DFT didn't."]}, "run_times": {"this_property": ["Drawing of randomly displaced supercells: 2 s on 4 vCPUs (AMD EPYC).", "r²SCAN+U single point, 11 runs (spin-polarised): from 69 s (112 atoms, 2×2×2 k-mesh) to 2.8 min (140 atoms, 6 k-points) on 16 vCPUs, summing to 22 min.", "r²SCAN+U single point, 34 runs (spin-polarised): from 80 s (84 atoms, 6 k-points) to 17 min (140 atoms, 4 k-points) on 4 vCPUs, summing to 2.4 h.", "r²SCAN+U single point, 9 runs (spin-polarised): from 5 s (140 atoms, 4 k-points) to 7 s (140 atoms, 6 k-points) on one H100 GPU, summing to 52 s.", "PBEsol+U single point, 3 runs (28 atoms, spin-polarised): from 35 s to 44 s (both of those: 24 k-points) on 4 vCPUs, summing to 1.9 min.", "PBEsol+U search for the lowest filling of the orbitals (28 atoms, 8 k-points, spin-polarised, light settings): 26 s on 4 vCPUs (Intel Xeon 6975P-C).", "PBEsol+U relaxation (28 atoms, 24 k-points, spin-polarised, 6 steps): 4 s on one H100 GPU.", "PBEsol+U single point with band energies (28 atoms, 112 k-points, bands at 106 k-points, spin-polarised): 32 s on 16 vCPUs (AMD EPYC).", "PBEsol+U single point with band energies (28 atoms, 112 k-points, bands at 45 k-points, spin-polarised): 1.9 min on 4 vCPUs (Intel Xeon Platinum 8488C).", "PBEsol+U DFPT permittivity and Born charges with their ground state (28 atoms, 72 k-points, 288-point k-mesh for the field's response in a reduced basis, spin-polarised): 8.4 min on one H100 GPU.", "phono3py and FourPhonon, phonon Boltzmann transport with three-phonon scattering and randomly sampled four-phonon processes, after a fit of force constants to given forces (14 atoms, 567 three-phonon q-points): 4.4 min on 16 vCPUs (AMD EPYC).", "Together these used 17 vCPU-hours and 9.3 min of an H100."]}}